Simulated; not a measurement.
{"formula": "NaAg2PuCl6", "space_group": "R-3", "property": "relaxed structure and formation energy", "method": {"name": "r²SCAN+rVV10", "program": "dft", "known_error": "On compounds of Pa to Cm in our tests, with or without rVV10, it missed over 50 measured formation enthalpies by 0.07 to 0.08 eV per atom and 147 volumes by 2.2% on average."}, "notes": ["A learned potential took the relaxation's first steps, and DFT finished it. No distortion of lower symmetry was looked for, except any that an order of spins or orbitals brings, so the crystal may be unstable against one.", "The values with spin–orbit coupling rest on a further run, with no atom moved and the spins started along c. All the others leave it out. With Pa to Cm we haven't tested the coupling's effect on the formation energy against measurement, and it can differ much between functionals and between programs.", "The hull is built from a list of measured and predicted phases of these elements, in the same method. Most of those were relaxed by a learned potential and then loosely by DFT, which in a few left the potential's cell as it was.", "In our tests the cohesive energies of 22 transition metals missed by 0.4 eV per atom on average, and a compound carries its elements' errors in proportion.", "In our tests the cohesive energies of Th to Cm missed by up to 1 eV per atom.", "The density takes Pu's mass number as 244.", "The formation energy is relative to bcc Na, fcc Ag, distorted δ-Pu (not its usual form, antiferromagnetic in r²SCAN+rVV10, unlike the real metal) and Cl₂ molecules.", "Our list of phases has no other structure of this formula, so none was compared.", "A partly filled 5f shell has several states in r²SCAN, and a calculation can end in one that is up to 0.1 eV per atom above the lowest, with another gap and another ranking of the magnetic orders.", "The moments on plutonium are the spins alone, without the orbital moment, which opposes the spin and is usually as large or larger. The real moments on plutonium, and their order, may be quite different, or they may vanish. With five 5f electrons plutonium's real moment is about 1 μB at most, and with six it is zero, so a larger spin here doesn't mean a larger real moment.", "Plutonium has no stable isotope, so this crystal is radioactive.", "With spin–orbit coupling a gap in r²SCAN+rVV10 is usually too narrow, so it needn't be nearer the real one than the gap without.", "r²SCAN+rVV10 can choose the wrong magnetic order, or give one to a crystal that really has none."], "caution": "Some of these results are doubtful; see the notes after them.", "structure": {"cell": {"a": 6.807, "c": 19.228}, "sites": [["Na", "3a", 0, 0, 0], ["Ag", "6c", 0, 0, 0.3144], ["Pu", "3b", 0, 0, 0.5], ["Cl", "18f", 0.0104, 0.3225, 0.5863]], "relaxed_in": "r²SCAN+rVV10", "before_relaxation": {"source": "a calculated one from the Alexandria database", "space_group": "R-3", "cell": {"a": 7.01, "c": 19.267}, "sites": [["Na", "3a", 0, 0, 0], ["Ag", "6c", 0, 0, 0.3075], ["Pu", "3b", 0, 0, 0.5], ["Cl", "18f", 0.0082, 0.3123, 0.587]]}}, "values": {"formation_energy_eV_per_atom": -1.658, "energy_above_hull_meV_per_atom": 46, "cohesive_energy_eV_per_atom": 3.56, "band_gap_eV": 1.06, "gap_is_direct": true, "least_direct_gap_eV": 1.06, "density_g_per_cm3": 4.49, "volume_Å3_per_atom": 25.72, "magnetic_order": "ferromagnetic", "kind_of_order_is_decided_in_this_method": false, "net_moment_μB_per_formula_unit": 5.0, "formation_energy_with_spin_orbit_eV_per_atom": -1.644, "band_gap_with_spin_orbit_eV": 0.92, "dimensions_of_bonding": 3, "is_polar": false, "nearest_neighbours_Å": {"Ag–Cl": 2.65, "Pu–Cl": 2.72, "Na–Cl": 2.75}, "neighbours": {"Na": "6 Cl at 2.75 Å [NaCl₆ octahedron]", "Ag": "6 Cl (3 at 2.65 and 3 at 2.88 Å) [AgCl₆ octahedron, angles 81 to 102°]", "Pu": "6 Cl at 2.72 Å [PuCl₆ octahedron, angles 87 to 93°]", "Cl": "2 Ag at 2.65 and 2.88 Å, 1 Pu at 2.72 Å and 1 Na at 2.75 Å"}, "shortest_distances_of_other_pairs_Å": {"Ag–Pu": 3.57, "Na–Ag": 3.95, "Ag–Ag": 4.0}, "lowest_mixture_of_other_formulas": [{"formula": "AgCl", "space_group": "Fm-3m", "share_of_atoms": 0.4, "formation_energy_eV_per_atom": -0.673, "structure_is_from": "the Materials Project"}, {"formula": "PuCl3", "space_group": "P6_3/m", "share_of_atoms": 0.4, "formation_energy_eV_per_atom": -2.514, "structure_is_from": "the Materials Project"}, {"formula": "NaCl", "space_group": "Fm-3m", "share_of_atoms": 0.2, "formation_energy_eV_per_atom": -2.147, "structure_is_from": "the Materials Project"}], "energy_above_that_mixture_meV_per_atom": 46}, "notes_on_the_results": {"notes": ["The lowest orders that were compared lie within 1 meV per magnetic atom of each other, so in this method the crystal would order only below about 10 K, if at all, unless other pairs of spins couple more strongly.", "Through its 6 Cl, Na shares edges with 6 Ag, and corners with 6 Pu. Through its 6 Cl, Ag shares a face with 1 Pu, edges with 3 Na and 3 Ag, and corners with 3 Pu. Through its 6 Cl, Pu shares faces with 2 Ag, and corners with 6 Na and 6 Ag.", "The magnetic order is undecided, since the lowest states are too close to rank with confidence.", "A distortion to a lower symmetry strains the crystal by up to 0.4% and shifts atoms by up to 0.01 Å, which is averaged out in the structure that is given. Before that averaging, Pu has 6 Cl (4 at 2.72 and 2 at 2.74 Å).", "The band gap is direct, at the zone-boundary point k = (0.5, 0, 0.5). Both edges of the gap belong to the majority spin. r²SCAN puts the filled 5f levels of plutonium too high and the empty ones too low, so the real gap may be much wider than r²SCAN's, as it was by 1.5 to 2 eV in our tests of three dioxides. Here k is in the reciprocal axes of the conventional cell."]}, "run_times": {"relaxation_and_ground_state": ["The learned potential PET-OMat, first guess at the structure, which DFT may not use (10 atoms): 14 s on 4 vCPUs (Intel Xeon).", "r²SCAN+rVV10 single point, 2 runs (10 atoms, spin-polarised): 25 s (4×4×4 k-mesh, light settings) and 56 s (50 k-points) on 4 vCPUs (Intel Xeon).", "r²SCAN+rVV10 single point, 9 runs (spin-polarised): from 10 s (20 atoms, 32 k-points, light settings) to 10 min (20 atoms, 100 k-points) on 16 vCPUs, summing to 21 min.", "r²SCAN+rVV10 relaxation, 2 runs (spin-polarised): 2.0 min (10 atoms, 81 k-points, 9 steps) and 8.2 min (20 atoms, 100 k-points, 6 steps) on 16 vCPUs (Intel Xeon).", "r²SCAN+rVV10 single point with band energies, 3 runs (10 atoms, spin-polarised): from 37 s (3×3×3 k-mesh, bands at 18 k-points) to 1.9 min (168 k-points, bands at 7 k-points) on 16 vCPUs (Intel Xeon), summing to 4.2 min.", "r²SCAN+rVV10+SOC single point with band energies, 2 runs (10 atoms, 3×3×3 k-mesh): 3.5 min (bands at 18 k-points) and 4.3 min (with a search for the band edges over many further k-points) on 16 vCPUs (Intel Xeon).", "Together these used 12 vCPU-hours."]}}